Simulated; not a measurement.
{"formula": "Ca3Ni4B4N3", "space_group": "I4/mmm", "property": "electric field gradients and quadrupole couplings", "method": {"name": "r²SCAN", "program": "our DFT code", "known_error": "In our tests on 74 crystals, 83 quadrupole couplings of various elements lay typically 10% from the measured ones, and within 25% four times in five, though small ones can be far off."}, "notes": ["The gradients are for atoms at rest. Vzz is the tensor's principal value of largest size. A coupling is the size of eQVzz/h, for the isotope's tabulated quadrupole moment Q (Stone, IAEA, INDC(NDS)-0833, 2021). A site's number counts its element's sites in the structure's order.", "The gradient at Ni is less sure than the known error says. In our repeats of gradients over 0.3 × 10²¹ V/m² that passed our other checks, our DFT code's and VASP's sizes differed by over a quarter at 17 of 48 sites of Ni and 12 of 44 of Ir, against 4% of all others."], "values": {"sites": {"Ca1": {"Vzz_1e21_V_per_m2": -0.29, "asymmetry": 0.0, "isotope": "43Ca", "quadrupole_coupling_size_MHz": 0.282, "highest_NQR_line_MHz": 0.06}, "Ca2": {"Vzz_1e21_V_per_m2": 1.7, "asymmetry": 0.0, "isotope": "43Ca", "quadrupole_coupling_size_MHz": 1.68, "highest_NQR_line_MHz": 0.36}, "Ni": {"Vzz_1e21_V_per_m2": 2.84, "asymmetry": 0.08, "isotope": "61Ni", "quadrupole_coupling_size_MHz": 11.1, "highest_NQR_line_MHz": 5.58}, "B1": {"Vzz_1e21_V_per_m2": -2.25, "asymmetry": 0.0, "Vzz_axis": "along c (towards a neighbouring N)", "isotope": "11B", "quadrupole_coupling_size_MHz": 2.21, "highest_NQR_line_MHz": 1.11}, "B2": {"Vzz_1e21_V_per_m2": -1.13, "asymmetry": 0.0, "Vzz_axis": "along c (towards a neighbouring N)", "isotope": "11B", "quadrupole_coupling_size_MHz": 1.11, "highest_NQR_line_MHz": 0.554}, "N1": {"Vzz_1e21_V_per_m2": null}, "N2": {"Vzz_1e21_V_per_m2": -1.9, "asymmetry": 0.0, "isotope": "14N", "quadrupole_coupling_size_MHz": 0.941, "highest_NQR_line_MHz": 0.705}}}, "structure": {"cell": {"a": 3.488, "c": 25.596}, "sites": [["Ca", "2a", 0, 0, 0], ["Ca", "4e", 0, 0, 0.2972], ["Ni", "8g", 0, 0.5, 0.1], ["B", "4e", 0, 0, 0.1474], ["B", "4e", 0, 0, 0.4443], ["N", "2b", 0, 0, 0.5], ["N", "4e", 0, 0, 0.2014]], "relaxed_in": "r²SCAN", "starting_structure": "a calculated one, made by putting other elements into a structure from the Materials Project or the Crystallography Open Database and relaxing it with the learned potential PET-OMat"}, "ground_state": {"method": "r²SCAN", "program": "our DFT code", "energy_above_hull_meV_per_atom": 16, "magnetic_order": "none"}, "notes_on_the_results": {"notes": ["In 10²¹ V/m², Vzz comes out as +0.14 (asymmetry 0.00) at N1. That isn't given as a value, since it changes much with the k-points.", "By Löwdin's projections, B1's p orbital along the axis of Vzz holds 0.92 electrons, and the two across it 0.80 each on average; B2's p orbital along the axis of Vzz holds 0.89 electrons, and the two across it 0.85 each on average. These counts move charge from anions to cations, so they compare only between sites with like neighbours, and to about 0.03 electron. In our tests an imbalance of under 0.2 electron followed the gradient poorly.", "At Ca1, Ca2, Ni and N2, a coarser mesh of k-points may change the gradient by up to a quarter, or by 0.04 × 10²¹ V/m² where it is small."]}, "run_times": {"this_property": ["Our DFT code, r²SCAN single point with electric field gradients (14 atoms, 1,323 k-points): 11 s on 16 vCPUs (AMD EPYC).", "Our DFT code, r²SCAN single point with electric field gradients (14 atoms, 675 k-points): 25 s on 4 vCPUs (AMD EPYC).", "Our DFT code, r²SCAN single point (14 atoms, 675 k-points): 34 s on 4 vCPUs (AMD EPYC).", "Together these used 6.9 vCPU-minutes."]}}